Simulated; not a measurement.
{"formula": "TiV3W2", "space_group": "P-3m1", "property": "relaxed structure and formation energy", "method": {"name": "r²SCAN", "program": "dft", "known_error": "On alloys and other crystals with few anions or none in our tests, it missed measured formation enthalpies by 0.05 eV per atom and volumes by 1.5% on average. Its competing phases and elements may have used any of our builds. Put on one zero, their energies agreed within 0.13 meV per atom in nine of ten, but about one magnetic run in fifty ended in another state."}, "notes": ["A learned potential took the relaxation's first steps, and DFT finished it. No distortion of lower symmetry was looked for, except any that an order of spins or orbitals brings, so the crystal may be unstable against one.", "The values with spin–orbit coupling rest on a further run, with no atom moved. All the others leave it out.", "The hull is built from a list of measured and predicted phases of these elements, in the same method. Most of those were relaxed by a learned potential and then loosely by DFT, which in a few left the potential's cell as it was.", "In our tests the cohesive energies of 22 transition metals missed by 0.4 eV per atom on average, and a compound carries its elements' errors in proportion.", "The states at the Fermi level are averaged over about 0.1 eV.", "A label such as W1 counts that element's sites, in the structure's order.", "The formation energy is relative to ω-Ti (lower in r²SCAN than its usual form), bcc V and bcc W.", "Our list of phases has no other structure of this formula, so none was compared."], "values": {"formation_energy_eV_per_atom": 0.008, "energy_above_hull_meV_per_atom": 68, "cohesive_energy_eV_per_atom": 5.76, "band_gap_eV": 0.0, "states_at_fermi_level_per_eV_per_atom": 0.52, "unenhanced_sommerfeld_coefficient_mJ_per_K2_per_mol_of_atoms": 1.23, "density_g_per_cm3": 10.54, "volume_Å3_per_atom": 14.92, "magnetic_order": "none", "formation_energy_with_spin_orbit_eV_per_atom": 0.015, "band_gap_with_spin_orbit_eV": 0.0, "states_at_fermi_level_with_spin_orbit_per_eV_per_atom": 0.54, "dimensions_of_bonding": 3, "is_polar": false, "nearest_neighbours_Å": {"V–V": 2.45, "V–W": 2.49, "Ti–V": 2.92}, "neighbours": {"Ti": "9 V (3 at 2.92 and 6 at 2.95 Å), 4 W (3 at 2.98 and 1 at 3.02 Å) and 3 Ti at 3.11 Å", "V": "4 V (2 at 2.45 and 2 at 2.62 Å), 5 W at 2.49 to 2.95 Å and 3 Ti (1 at 2.92 and 2 at 2.95 Å) [icosahedron]", "W1": "6 V at 2.54 Å and 6 Ti at 2.98 Å [icosahedron]", "W2": "6 V at 2.49 Å and 6 W at 2.97 Å [icosahedron]", "W3": "9 V (3 at 2.84 and 6 at 2.95 Å), 6 W (3 at 2.97 and 3 at 3.08 Å) and 1 Ti at 3.02 Å"}, "lowest_mixture_of_other_formulas": [{"formula": "V4W5", "space_group": "C2/m", "share_of_atoms": 0.6, "formation_energy_eV_per_atom": -0.09, "structure_is_from": "OQMD"}, {"formula": "TiV2", "space_group": "I4/mmm", "share_of_atoms": 0.35, "formation_energy_eV_per_atom": -0.016, "structure_is_from": "Alexandria"}, {"formula": "Ti", "share_of_atoms": 0.05}], "energy_above_that_mixture_meV_per_atom": 68}, "structure": {"cell": {"a": 5.074, "c": 8.033}, "sites": [["Ti", "2d", "1/3", "2/3", 0.0646], ["V", "6i", 0.1722, 0.8278, 0.7468], ["W", "1a", 0, 0, 0], ["W", "1b", 0, 0, 0.5], ["W", "2d", "1/3", "2/3", 0.441]], "relaxed_in": "r²SCAN", "before_relaxation": {"source": "a calculated one from the Alexandria database", "space_group": "P-3m1", "cell": {"a": 5.089, "c": 8.114}, "sites": [["Ti", "2d", "1/3", "2/3", 0.0646], ["V", "6i", 0.1723, 0.8277, 0.7474], ["W", "1a", 0, 0, 0], ["W", "1b", 0, 0, 0.5], ["W", "2d", "1/3", "2/3", 0.441]]}}, "notes_on_the_results": {"notes": ["No lower state came from starting with parallel or opposed spins."]}, "run_times": {"relaxation_and_ground_state": ["The learned potential PET-OMat, first guess at the structure, which DFT may not use (12 atoms): 8 s on 4 vCPUs (Intel Xeon).", "r²SCAN single point, 7 runs (12 atoms): from 19 s (240 k-points, light settings) to 63 s (240 k-points, spin-polarised, light settings) on 4 vCPUs (Intel Xeon), summing to 4.4 min.", "r²SCAN single point, 4 runs (spin-polarised, light settings): from 27 s (12 atoms, 240 k-points) to 58 s (24 atoms, 144 k-points) on 16 vCPUs, summing to 2.5 min.", "r²SCAN relaxation (12 atoms, 288 k-points, 6 steps): 12 s on 16 vCPUs (Intel Xeon).", "r²SCAN single point with band energies (12 atoms, 288 k-points, bands at 173 k-points): 9 s on 16 vCPUs (AMD EPYC).", "r²SCAN single point with density of states (12 atoms, 144 k-points, 1,152-point k-mesh for the density of states): 12 s on 16 vCPUs (Intel Xeon).", "r²SCAN+SOC single point with density of states (12 atoms, 144 k-points, 1,152-point k-mesh for the density of states): 26 s on 16 vCPUs (AMD EPYC).", "Together these used 74 vCPU-minutes."]}}